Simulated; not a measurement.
{"formula": "CsPbI2Br", "space_group": "Pnma", "property": "relaxed structure and ground state", "method": {"name": "r²SCAN+D4", "program": "dft", "in_general": "The crystal is relaxed with density functional theory in a plane-wave PAW code, using r²SCAN+D4, with spin. That is r²SCAN, a meta-GGA functional, with the D4 correction for dispersion forces. DFT starts from a learned potential's guess (PET-MAD or PET-OMat) where that lies near the starting structure, and from the starting structure too where the guess goes far. A few collinear magnetic orders are tried wherever a moment survives, and the relaxation keeps the starting symmetry unless such an order lowers it. All this is at 0 K, for perfectly ordered crystals, without zero-point energy, spin–orbit coupling or a Hubbard U. D4 adds an attraction between pairs of atoms, whose strength goes by their elements, their numbers of neighbours and their estimated charges, and a term for triples. For many elements the pairs' strength can change abruptly with the number of neighbours, which put steps of up to 40 meV per atom in the energies of their measured crystals as we scaled the cells. Such steps turned up with Be, Na, Mg, K, Ca, Cr, Mn, Fe, Co, Ni, Rb, Sr, Tc, Ru, Pd, In, Sn, Cs, Ba, Eu, Re, Os, Tl and Pb, though seldom with some of them. Smaller ones, of up to about 7 meV per atom, also turned up with some of the other elements, most often Mo and W.", "caveats": ["Spin–orbit coupling, which is left out, may narrow this gap. In our tests on 186 insulators with lead, pooled over methods from PBE and r²SCAN to hybrids and G₀W₀, it took 0.3 eV off the gap in the median, and up to 1.4.", "The real perovskite has I and Br mixed. This is an ordered model of it."]}, "notes": ["The dispersion term of r²SCAN+D4 can change abruptly with an atom's number of neighbours. As we scaled measured crystals' cells, this put steps of up to 5 meV per atom in the energies of some with Cs, and of up to 13 meV per atom in the energies of some with Pb. We didn't check this crystal or its elements' references for such a step. One could make its cell and energy wrong."], "structure": {"cell": {"a": 8.994, "b": 11.646, "c": 8.636}, "sites": [["Cs", "4c", 0.077, 0.25, 0.5055], ["Pb", "4a", 0, 0, 0], ["I", "8d", 0.2042, 0.5475, 0.7004], ["Br", "4c", 0.4791, 0.25, 0.586]], "relaxed_in": "r²SCAN+D4", "starting_structure": "a guess, made by putting Br on a third of the I sites of the black orthorhombic CsPbI3 from the Crystallography Open Database", "before_relaxation": {"space_group": "Pnma", "cell": {"a": 8.708, "b": 12.264, "c": 8.427}, "sites": [["Cs", "4c", 0.0616, 0.25, 0.4799], ["Pb", "4a", 0, 0, 0], ["I", "8d", 0.1987, 0.5327, 0.6955], ["Br", "4c", 0.497, 0.25, 0.5646]]}}, "values": {"volume_Å3_per_atom": 45.23, "density_g_per_cm3": 4.95, "formation_energy_eV_per_atom": -1.284, "band_gap_eV": 2.17, "least_direct_gap_eV": 2.17, "magnetic_order": "none"}, "notes_on_the_results": {"notes": ["Relaxed CsPbI₂Br: space group Pnma, 20 atoms in the primitive cell, 45.23 Å³ per atom, 4.95 g/cm³", "Neighbours: Cs has 2 Br at 3.64 and 3.68 Å and 6 I (2 at 3.89, 2 at 4.02 and 2 at 4.05 Å). Pb has 2 Br at 3.01 Å and 4 I at 3.22 Å [PbBr₂I₄ octahedron]. I has 2 Pb at 3.22 Å (151° apart) and 3 Cs (1 at 3.89, 1 at 4.02 and 1 at 4.05 Å). Br has 2 Pb at 3.01 Å (151° apart) and 2 Cs at 3.64 and 3.68 Å.", "DFT ends in this structure both from the starting structure and from a learned potential's guess.", "Formation energy: −1.284 eV per atom, from bcc Cs (space group Im-3m), fcc Pb (space group Fm-3m), solid I₂ (space group Cmce) and solid Br₂ (space group Cmce).", "Magnetism: no moments survive from a start with parallel spins.", "Band gap (r²SCAN+D4): 2.17 eV, direct, at Γ. Spin–orbit coupling, which is left out, may narrow this gap. In our tests on 186 insulators with lead, pooled over methods from PBE and r²SCAN to hybrids and G₀W₀, it took 0.3 eV off the gap in the median, and up to 1.4."]}, "run_times": {"this_calculation": ["The learned potential PET-MAD, first guess at the structure, which DFT may not use (20 atoms): 11 s on 4 vCPUs (AMD EPYC).", "r²SCAN+D4 single point, 2 runs (20 atoms, 18 k-points, spin-polarised): 44 to 45 s each on 4 vCPUs (AMD EPYC).", "r²SCAN+D4 relaxation, 2 runs (20 atoms): 15 s (54 k-points, 3 steps) and 18 s (18 k-points, 6 steps) on 16 vCPUs (AMD EPYC).", "r²SCAN+D4 relaxation (20 atoms, 8 k-points, 5 steps): 31 s on 4 vCPUs (AMD EPYC).", "r²SCAN+D4 single point with band energies (20 atoms, 18 k-points, bands at 47 k-points): 16 s on 16 vCPUs (AMD EPYC).", "r²SCAN+D4 single point with band energies (20 atoms, 18 k-points, bands at 4 k-points): 21 s on 4 vCPUs (AMD EPYC).", "Together these used 23 vCPU-minutes."]}}